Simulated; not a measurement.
{"formula": "AlWO4", "space_group": "C2/m", "property": "core-level binding energy in X-ray photoemission", "of": {"line": "O 1s"}, "method": {"name": "HSE06 without the valence electrons' spin–orbit coupling, with a core electron taken out of one atom in a supercell of 72 atoms, and the valence electrons relaxed (ΔSCF)", "program": "dft", "known_error": "In our tests without moments, this calculation in HSE06 missed 25 measured lines of B to Ti by 0.45 eV on average, mostly on the low side."}, "notes": ["The hole leaves the supercell charged. The DFT code adds 0.44 eV for its periodic images, with the electrons' permittivity of 4.1 to 6.8 that it gives in r²SCAN.", "Counted from the valence band's top, an energy tells as much of that top as of the atom's charge, and a spectrum that is counted from the Fermi level would lie higher.", "The sites of O are numbered as the structure lists them, and a value without a site is the mean over its atoms.", "The energies are the calculation's own, with no measured line to set their scale. In the supercell, the DFT code's search for a lower state of the electrons was off. Satellites, vibrations and surfaces are left out.", "The remaining notes are on the crystal's structure and ground state.", "In our tests on oxides, the gap in r²SCAN with a U missed measured ones by 0.5 eV on average, and was about as often too wide as too narrow."], "caution": "The crystal's structure or ground state is in some doubt; see the notes after the results.", "values": {"binding_energy_from_the_valence_band_top_eV": 528.48, "binding_energy_from_the_valence_band_top_by_site_eV": {"O1": 528.28, "O2": 528.83, "O3": 528.4}, "counted_from": "the valence band's top"}, "structure": {"cell": {"a": 9.114, "b": 5.726, "c": 4.563, "beta": 92.34}, "sites": [["Al", "4i", 0.2393, 0, 0.5107], ["W", "4g", 0, 0.272, 0], ["O", "4i", 0.0972, 0, 0.8008], ["O", "4i", 0.3849, 0, 0.2219], ["O", "8j", 0.1506, 0.2544, 0.3028]], "relaxed_in": "r²SCAN+U (U = 3 eV on W)", "starting_structure": "a measured one from the Crystallography Open Database"}, "ground_state": {"method": "r²SCAN+U", "program": "dft", "energy_above_hull_meV_per_atom": 0, "magnetic_order": "none"}, "notes_on_the_results": {"notes": ["The same calculation in plain r²SCAN gives a mean of 529.72 eV. Part of that difference is the core's own, and alike in all of the element's crystals.", "The remaining notes are on the crystal's structure and ground state.", "One compound that might be among its lowest competing phases, W₈O₂₁ (from the Materials Project, space group Pbam, with 116 atoms in its primitive cell), went uncalculated, so the energy above the hull may be too low."]}, "run_times": {"this_property": ["HSE06 single point (12 atoms, 36 k-points): 6 s on 16 vCPUs (AMD EPYC).", "r²SCAN DFPT permittivity and Born charges with their ground state (12 atoms, 160 k-points, further k-points of its own for the field's response): 14 s on 16 vCPUs (AMD EPYC).", "pydefect, image-charge correction: 2 s on 4 vCPUs (Intel Xeon).", "HSE06 ΔSCF core-level binding energy from a ground state and a spin-polarised core-hole run, 3 runs (72 atoms, 6 k-points): 15 to 17 min each on 16 vCPUs (AMD EPYC), summing to 48 min.", "r²SCAN+U single point (12 atoms, 36 k-points): 6 s on 4 vCPUs (AMD EPYC).", "r²SCAN single point (12 atoms, 36 k-points): 5 s on 4 vCPUs (AMD EPYC).", "r²SCAN ΔSCF core-level binding energy from a ground state and a spin-polarised core-hole run, 3 runs (72 atoms, 6 k-points): 37 to 64 s each on 16 vCPUs (AMD EPYC), summing to 2.3 min.", "Together these used 13 vCPU-hours."]}}